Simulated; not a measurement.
{"formula": "CeHf3O8", "space_group": "P-1", "property": "point defect", "of": {"defect": "O vacancy", "site": ["O", "2i", 0.065, 0.9808, 0.6203]}, "method": {"name": "HSE06 supercell at one k-point, with the atoms held where r²SCAN left them after a search in PBEsol, and corrected for its size", "program": "VASP 6.6.1, with our DFT code for the band gap and the permittivities, and pydefect 0.10.1 for the correction", "known_error": "Seven anion vacancies' levels were 0.5 eV from measured ones on average."}, "notes": ["Charges from +2 to 0 were calculated, in a supercell of 96 atoms whose images lie 10.9 Å apart. There, at one mean-value k-point, away from Γ, VASP relaxed seven defect structures with PBEsol, and then, with r²SCAN, the best at each charge that the defect held. A relaxation stops, often at its first step in the second functional, once it is predicted to gain under 4 meV more in the first or 8 meV in the second, and that gain is counted. One that runs out of steps may have up to 50 meV left. The size correction (after Kumagai and Oba) uses a static permittivity of 20 to 31 by axis. Of three sites it is on the one that is lowest at a charge of +2, by 0.02 and 0.35 eV in PBEsol. Its other charges were started only there, and on another site its levels may differ. Of the eight sites that O has, only three were calculated.", "The remaining notes are on the crystal's structure and ground state.", "The gap in r²SCAN is typically 20 to 30% too narrow, by our tests."], "caution": "Some of these results are doubtful; see the notes after them.", "structure": {"cell": {"a": 5.239, "b": 5.429, "c": 10.404, "alpha": 89.47, "beta": 88.98, "gamma": 82.34}, "sites": [["Ce", "2i", 0.2369, 0.2131, 0.2633], ["Hf", "2i", 0.2225, 0.7101, 0.4822], ["Hf", "2i", 0.2289, 0.2222, 0.7698], ["Hf", "2i", 0.2333, 0.7095, 0.9865], ["O", "2i", 0.0119, 0.4838, 0.1216], ["O", "2i", 0.0455, 0.9601, 0.1212], ["O", "2i", 0.0505, 0.465, 0.6238], ["O", "2i", 0.065, 0.9808, 0.6203], ["O", "2i", 0.4281, 0.9067, 0.8629], ["O", "2i", 0.4434, 0.8539, 0.3464], ["O", "2i", 0.4483, 0.3687, 0.4094], ["O", "2i", 0.4683, 0.3985, 0.8906]], "relaxed_in": "r²SCAN", "starting_structure": "an ordered model of a disordered alloy, made by putting other elements into a structure from the Materials Project or the Crystallography Open Database and relaxing it with the learned potential PET-OMat"}, "values": {"stable_charges": null, "transition_levels": null}, "ground_state": {"method": "r²SCAN", "program": "our DFT code", "energy_above_hull_meV_per_atom": 62, "magnetic_order": "none"}, "notes_on_the_results": {"notes": ["VASP then ran HSE06 on three of the defect's structures and on the perfect cell, with the atoms held. Those are the states that were stable in r²SCAN or might become so, and the hybrid hasn't tested any other charge. The valence-band top is the perfect cell's highest level, moved by r²SCAN's step from its k-point to the true top, and the gap of 3.9 eV is HSE06's by our DFT code. These values leave out spin–orbit coupling, which narrows the ground state's gap by 0.09 eV.", "Its levels in HSE06 aren't settled, since not every run finished soundly.", "Counting from the valence-band top, the study from r²SCAN's energies, in the same gap, has (+2/+1) at 2.71 eV; (+1/0) not settled.", "These further numbers aren't settled. HSE06 has only a state at a charge of +2, and so no level."]}, "run_times": {"this_property": ["Our DFT code, r²SCAN single point (24 atoms, 40 k-points): 22 s on 4 vCPUs (AMD EPYC 9R45).", "Our DFT code, HSE06 single point with band energies (24 atoms, 50 k-points, bands at 3 k-points): 9.1 min on 16 vCPUs (AMD EPYC).", "Our DFT code, r²SCAN single point with band energies (24 atoms, 64 k-points, bands at 4 k-points): 18 s on 16 vCPUs (AMD EPYC).", "Our DFT code, r²SCAN DFPT Γ-point phonons, permittivity and Born charges with their ground state (24 atoms, 50 k-points, 72-point k-mesh for the field's response in a reduced basis): 28 min on 16 vCPUs (AMD EPYC).", "pydefect, finite-size charge corrections, 8 runs: 2 to 4 s each on 4 vCPUs, summing to 21 s.", "Its runs, timed or not, include those on the perfect crystal, and the semilocal search for the defect's structures."]}}